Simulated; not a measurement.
{"formula": "CsAcMo2O7", "space_group": "P4/mmm", "property": "electric field gradients and quadrupole couplings", "method": {"name": "r²SCAN+U (U = 2.7 eV on Mo)", "program": "dft", "known_error": "In our tests on 74 crystals, none a known magnet or with a U, 83 quadrupole couplings lay typically 10% from the measured ones, but small ones can be far off, and in four salts with nearly degenerate d orbitals Fe's Mössbauer splittings were mostly 1.6 to 3 times too large."}, "notes": ["The gradients are for atoms at rest. Vzz is the tensor's principal value of largest size. A coupling is the size of eQVzz/h, for the isotope's tabulated quadrupole moment Q (Stone, IAEA, INDC(NDS)-0833, 2021). A site's number counts its element's sites in the structure's order.", "We haven't compared a gradient at Ac with measurement, so the known error doesn't cover it.", "The gradients are those of the magnetic state, whose order, uneven filling of the orbitals or slight distortion can give a site a gradient or an asymmetry that the structure's symmetry forbids. Where it makes a site's atoms differ, the largest is given. An NQR line leaves out the hyperfine field of that order, which would split it.", "The values leave out spin–orbit coupling.", "The remaining notes are on the crystal's structure and ground state.", "The gap in r²SCAN+U may be too narrow, but a U on Mo or W can also open a gap in a crystal that is really a metal.", "r²SCAN+U can choose the wrong magnetic order, or give one to a crystal that really has none.", "A U can give moments to a compound with one d electron that really has none, as it does the metal SrVO₃, and VO₂, whose ions really pair."], "caution": "The crystal's structure or ground state is in some doubt; see the notes after the results.", "values": {"sites": {"Cs": {"Vzz_1e21_V_per_m2": 1.22, "asymmetry": 0.0, "isotope": "133Cs", "quadrupole_coupling_size_MHz": 0.102, "highest_NQR_line_MHz": 0.022}, "Ac": {"Vzz_1e21_V_per_m2": -3.52, "asymmetry": 0.0}, "Mo": {"Vzz_1e21_V_per_m2": 6.27, "asymmetry": 0.0, "isotope": "95Mo", "quadrupole_coupling_size_MHz": 3.33, "highest_NQR_line_MHz": 1.0}, "O1": {"Vzz_1e21_V_per_m2": 2.34, "asymmetry": 0.0, "Vzz_axis": "along c (towards a neighbouring Mo)", "isotope": "17O", "quadrupole_coupling_size_MHz": 1.45, "highest_NQR_line_MHz": 0.434}, "O2": {"Vzz_1e21_V_per_m2": -3.61, "asymmetry": 0.0, "Vzz_axis": "along c (towards a neighbouring Mo)", "isotope": "17O", "quadrupole_coupling_size_MHz": 2.23, "highest_NQR_line_MHz": 0.67}, "O3": {"Vzz_1e21_V_per_m2": 6.63, "asymmetry": 0.45, "Vzz_axis": "at right angles to c (towards a neighbouring Mo)", "isotope": "17O", "quadrupole_coupling_size_MHz": 4.1, "highest_NQR_line_MHz": 1.19}}}, "structure": {"cell": {"a": 3.966, "c": 10.848}, "sites": [["Cs", "1a", 0, 0, 0], ["Ac", "1b", 0, 0, 0.5], ["Mo", "2h", 0.5, 0.5, 0.2995], ["O", "1d", 0.5, 0.5, 0.5], ["O", "2h", 0.5, 0.5, 0.1404], ["O", "4i", 0, 0.5, 0.3317]], "relaxed_in": "r²SCAN+U (U = 2.7 eV on Mo)", "starting_structure": "a calculated one from the Alexandria database"}, "ground_state": {"method": "r²SCAN+U", "program": "dft", "energy_above_hull_meV_per_atom": 0, "magnetic_order": "antiferromagnetic"}, "notes_on_the_results": {"notes": ["By Löwdin's projections, O1's p orbital along the axis of Vzz holds 1.64 electrons, and the two across it 1.67 each on average; O2's p orbital along the axis of Vzz holds 1.58 electrons, and the two across it 1.55 each on average; O3's p orbital along the axis of Vzz holds 1.54 electrons, and the two across it 1.70 each on average. These counts move charge from anions to cations, so they compare only between sites with like neighbours, and to about 0.03 electron. In our tests an imbalance of under 0.2 electron followed the gradient poorly.", "The remaining notes are on the crystal's structure and ground state.", "The electrons with a U may settle in several states, and this is the lowest that a search found in this cell."]}, "run_times": {"this_property": ["r²SCAN+U single point with electric field gradients (22 atoms, 147 k-points, spin-polarised): 10 s on 16 vCPUs (AMD EPYC).", "r²SCAN+U single point (22 atoms, 147 k-points, spin-polarised): 12 s on 16 vCPUs (AMD EPYC).", "Together these used 5.9 vCPU-minutes."]}}